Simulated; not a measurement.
{"subject": "a clean grain boundary", "material": "Ru (hcp)", "boundary": "(32-54) twin boundary", "method": "Plane-wave PAW DFT in our DFT code, at 0 K, without vibrations or spin–orbit coupling. The cell is a periodic bicrystal of 102 atoms, with two equivalent boundaries about 13 Å apart. r²SCAN relaxed its atoms (to 0.01 eV/Å, from a shaken start in place of the program's test for saddles) and its third vector, with the other two held at r²SCAN's bulk lattice. The boundary's energy is the bicrystal's excess over the perfect crystal, on the same k-points in the plane. The work of separation is the energy to part one boundary into two faces in the same repeat, so it has no plastic work and no larger reconstruction. The faces are as the cut leaves them, and may keep part of the boundary. r²SCAN relaxed the faces on a coarser mesh, and their energy is on the bicrystal's. The values in PBEsol and RPBE are single points on r²SCAN's structures, scaled evenly to each method's own bulk volume. The bicrystal's mesh has 58 k-points, a Gaussian smearing of 0.15 eV is extrapolated to none, and the smooth cutoff's middle is 450 eV in r²SCAN, 450 eV in PBEsol and 450 eV in RPBE. The search for lower electronic states was on for these energies.", "search": "Potentials only proposed the structures. 479 trials, many with annealing, varied the grains' slide and the boundary's number of atoms, in repeats of up to 2 coincidence cells. Most ran on the learned potential NEP89, and the learned potential PET-MAD ranked the best. The first two searches, which were independent, ended on the same energy. r²SCAN relaxed 4 candidates, and this is the lowest that ended soundly, or the simplest within 0.003 J/m² plus 0.7% of it. The cut is the weakest that the potential found among 106 flat and wavy ones, with the two weakest compared in r²SCAN.", "lab_check": "This sort missed its lab check, of clean boundaries in metals. The median of three of our higher-energy boundaries stood for a polycrystal. The energies were measured hot, and ours are at 0 K. Works of separation are unchecked.", "our_tests": "These are of samples from all our crystals. Of 62 boundaries searched again, about three times as long and from other seeds, 4 fell by 3 to 5% in energy and no other by over 1%. In 30, grains 1.7 times as thick changed the energy by 1.3% on average (at most 6.5%), and the excess volume by 0.03 Å (10% of its mean). Relaxing 13 again, with no symmetry and the program's own tolerances and test for saddles, left 12 within 0.5%, while one grain of the other transformed. On six, VASP's r²SCAN was within 3% of our DFT code's in the work of separation, and in the energy within 4%, or 0.003 J/m² for a twin of 0.02.", "geometry": {"relation": "The upper grain is the lower one turned by 180° about the boundary's normal.", "disorientation_deg": 55, "lower_grain's_directions": {"x": "[-24-2-3]"}, "r²SCAN_lattice_constants_A": [2.704, 2.704, 4.262], "in_series": ["twins by 180° about the boundary's normal"]}, "boundary_energy_J_m2": {"r²SCAN": 2.175, "PBEsol": 2.313, "RPBE": 1.985}, "work_of_separation_J_m2": {"r²SCAN": 4.8, "PBEsol": 5.15, "RPBE": 3.99}, "agreement": "The methods agree on the sign of the boundary's energy, and span 15% of r²SCAN's value. The methods agree on the sign of the work of separation, and span 24% of r²SCAN's value.", "r²SCAN_form": {"about": "A bond joins atoms within 3.24 Å. An atom is disturbed if its nearest shells, of twelve or more atoms, lie, as a root mean square, over a tenth of the shortest bond from their places in either grain. A hole's radius is the distance from its middle to the nearest nucleus. Counts are for one boundary.", "excess_volume_A3_per_A2": 0.31, "repeat_in_coincidence_cells": 1, "repeat's_area_A2": 56.3, "the_boundary's_plane_is": "no mirror or glide plane", "disturbed_atoms_per_nm2": 32.0, "net_bonds_missing_per_nm2": 16.0, "bonds_cut_in_separation_per_nm2": 44.4, "shortest_distances_A": {"bicrystal": {"Ru–Ru": 2.29}, "bulk": {"Ru–Ru": 2.64}}, "roomiest_hole's_radius_A": {"bicrystal": 2.25, "bulk": 1.89}}, "r²SCAN_sites": {"about": "The 12 most disturbed of the boundary's unlike sites, and then the bulk's.", "columns": ["element", "height_over_the_boundary_A", "in_each_repeat", "bonds", "shortest_bond_A", "mean_bond_A", "voronoi_volume_A3", "bader_charge_e"], "rows": [["Ru", 0.06, 1, 10, 2.47, 2.64, 14.1, -0.02], ["Ru", 0.4, 1, 11, 2.53, 2.8, 16.3, -0.01], ["Ru", 0.16, 1, 12, 2.62, 2.71, 14.3, -0.01], ["Ru", -1.0, 1, 10, 2.29, 2.63, 14.1, 0.0], ["Ru", 0.15, 1, 12, 2.6, 2.68, 13.8, -0.01], ["Ru", 0.36, 1, 12, 2.52, 2.78, 15.2, -0.01], ["Ru", 1.28, 1, 10, 2.29, 2.62, 13.9, 0.0], ["Ru", -1.16, 1, 11, 2.66, 2.77, 16.0, -0.01], ["Ru", 1.58, 1, 11, 2.63, 2.7, 14.7, -0.02], ["Ru", -1.11, 1, 11, 2.59, 2.7, 14.5, -0.01], ["Ru", 1.36, 1, 11, 2.42, 2.64, 13.5, 0.0], ["Ru", 1.48, 1, 11, 2.59, 2.67, 14.0, 0.02], ["Ru", "bulk", null, 12, 2.64, 2.67, 13.5, 0.0]]}, "r²SCAN_other_forms": [{"repeat_in_coincidence_cells": 1, "boundary_energy_J_m2": 2.224, "excess_volume_A3_per_A2": 0.3}, {"repeat_in_coincidence_cells": 2, "boundary_energy_J_m2": 2.226, "excess_volume_A3_per_A2": 0.32}], "r²SCAN_structure": {"about": "The relaxed bicrystal, in Cartesian Å. One boundary lies at z = 12.54, and the other at about 0.", "cell": [[6.886, 0.0, 0.0], [1.609, 8.171, 0.0], [0.0, 0.0, 25.079]], "atoms": ["Ru 3.45 6.39 0.06", "Ru 4.61 3.99 0.15", "Ru 6.99 2.87 0.16", "Ru 1.55 0.70 0.36", "Ru 5.58 7.72 0.40", "Ru 6.76 5.37 1.28", "Ru 2.26 4.28 1.36", "Ru 3.61 1.95 1.48", "Ru 6.02 0.84 1.58", "Ru 1.98 6.74 2.09", "Ru 4.39 5.57 2.29", "Ru 5.74 3.30 2.49", "Ru 1.26 2.19 2.59", "Ru 4.15 8.12 2.90", "Ru 6.52 7.03 3.16", "Ru 0.96 4.71 3.55", "Ru 3.35 3.58 3.63", "Ru 4.67 1.32 3.90", "Ru 0.17 0.20 4.08", "Ru 3.07 6.10 4.44", "Ru 5.45 4.96 4.61", "Ru 6.79 2.68 4.90", "Ru 2.29 1.54 5.03", "Ru 5.21 7.46 5.39", "Ru 7.57 6.35 5.57", "Ru 2.02 4.06 5.87", "Ru 4.42 2.92 6.01", "Ru 5.73 0.65 6.34", "Ru 2.83 7.70 6.51", "Ru 4.13 5.44 6.84", "Ru 6.52 4.31 6.98", "Ru 0.99 2.01 7.28", "Ru 3.36 0.89 7.46", "Ru 6.25 6.82 7.83", "Ru 1.76 5.68 7.96", "Ru 3.10 3.40 8.22", "Ru 5.49 2.27 8.37", "Ru 8.36 8.15 8.76", "Ru 3.86 7.03 8.97", "Ru 5.19 4.79 9.23", "Ru 7.59 3.65 9.31", "Ru 2.03 1.32 9.63", "Ru 4.39 0.24 10.01", "Ru 7.30 6.16 10.31", "Ru 2.80 5.05 10.39", "Ru 4.16 2.80 10.50", "Ru 6.60 1.62 10.69", "Ru 2.50 7.51 11.37", "Ru 4.92 6.39 11.43", "Ru 6.28 4.09 11.49", "Ru 1.82 2.88 11.54", "Ru 5.04 1.79 12.60", "Ru 3.89 4.18 12.69", "Ru 1.50 5.30 12.70", "Ru 6.94 7.47 12.90", "Ru 2.92 0.45 12.94", "Ru 1.74 2.80 13.82", "Ru 6.23 3.89 13.90", "Ru 4.88 6.22 14.01", "Ru 2.47 7.33 14.12", "Ru 6.51 1.43 14.63", "Ru 4.10 2.60 14.83", "Ru 2.75 4.87 15.03", "Ru 7.24 5.98 15.13", "Ru 4.34 0.05 15.44", "Ru 1.98 1.14 15.70", "Ru 7.54 3.46 16.09", "Ru 5.14 4.59 16.17", "Ru 3.82 6.85 16.44", "Ru 8.33 7.97 16.62", "Ru 5.43 2.07 16.98", "Ru 3.05 3.21 17.15", "Ru 1.71 5.49 17.44", "Ru 6.20 6.63 17.57", "Ru 3.29 0.71 17.93", "Ru 0.92 1.82 18.11", "Ru 6.47 4.11 18.41", "Ru 4.08 5.25 18.55", "Ru 2.76 7.52 18.88", "Ru 5.67 0.48 19.05", "Ru 4.37 2.73 19.38", "Ru 1.97 3.86 19.51", "Ru 7.50 6.16 19.82", "Ru 5.13 7.28 20.00", "Ru 2.25 1.35 20.37", "Ru 6.74 2.49 20.50", "Ru 5.40 4.77 20.76", "Ru 3.01 5.90 20.91", "Ru 0.14 0.02 21.30", "Ru 4.63 1.14 21.51", "Ru 3.30 3.38 21.77", "Ru 0.91 4.52 21.85", "Ru 6.46 6.85 22.17", "Ru 4.10 7.93 22.55", "Ru 1.20 2.01 22.85", "Ru 5.70 3.12 22.93", "Ru 4.34 5.37 23.04", "Ru 1.90 6.55 23.22", "Ru 5.99 0.66 23.91", "Ru 3.58 1.78 23.97", "Ru 2.21 4.08 24.03", "Ru 6.68 5.29 24.08"]}, "notes_on_the_results": {"doubts": ["In r²SCAN the cleaved cell is spin-polarised."]}, "run_times": ["search for the boundary's low forms, on the learned potential NEP89 (in LAMMPS) and the learned potential PET-MAD, 2 runs: 429 to 713 s each on 16 vCPUs (AMD EPYC).", "r²SCAN relaxation of the bulk, in our DFT code (2 atoms): 21 s on 16 vCPUs (AMD EPYC).", "r²SCAN relaxation of one form of the boundary, with single points of it and of the perfect crystal, in our DFT code, 3 runs (100 to 102 atoms): 528 to 727 s each on 16 vCPUs (AMD EPYC).", "r²SCAN relaxation of one form of the boundary, with single points of it and of the perfect crystal, in our DFT code (202 atoms): 992 s on 32 vCPUs (AMD EPYC).", "r²SCAN single points of the bicrystal and the perfect crystal, in our DFT code, 3 runs (102 to 202 atoms): 786 to 5,472 s each on 32 vCPUs (AMD EPYC, Intel Xeon).", "search for the weakest cut, on the learned potential PET-MAD (102 atoms): 150 s on 16 vCPUs (AMD EPYC).", "r²SCAN relaxation and single point of the cleaved cell, in our DFT code, 2 runs (102 atoms): 6,165 to 11,013 s each on 32 vCPUs (AMD EPYC).", "PBEsol relaxation of the bulk, in our DFT code (2 atoms): 17 s on 16 vCPUs (AMD EPYC).", "PBEsol single points of the bicrystal and the perfect crystal, in our DFT code (102 atoms): 1,998 s on 16 vCPUs (AMD EPYC).", "PBEsol single point of the cleaved cell, in our DFT code (102 atoms): 539 s on 32 vCPUs (AMD EPYC).", "RPBE relaxation of the bulk, in our DFT code (2 atoms): 17 s on 16 vCPUs (AMD EPYC).", "RPBE single points of the bicrystal and the perfect crystal, in our DFT code (102 atoms): 1,631 s on 16 vCPUs (AMD EPYC).", "RPBE single point of the cleaved cell, in our DFT code (102 atoms): 768 s on 32 vCPUs (AMD EPYC).", "r²SCAN single points of the bicrystal and the perfect crystal, in our DFT code, in which at least one calculation stopped for want of memory: 3,516 s on 32 vCPUs (AMD EPYC)."]}